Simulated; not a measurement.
{"formula": "YPt2Cu2", "space_group": "I4/mmm", "property": "optical response and colour of a metal", "method": {"name": "r²SCAN", "program": "dft", "known_error": "In our tests on 21 metals, its reflectance near 633 nm missed the measured one by 4 percentage points in the median, but by 19 to 28 in copper, TiN and AuAl₂, and in an earlier test by 38 in VN."}, "notes": ["The spectrum is that of independent particles, without local fields or spin–orbit coupling. The free electrons' damping isn't calculated, but taken as 0.1 eV. The transitions between bands are smeared by 0.1 eV, and their lifetimes, which would smooth peaks and dips, are left out.", "A reflectance is a flat surface's at normal incidence, and the colour is that of its mirror reflection in daylight. They and ε are means over polarisations. The film is free-standing and has that mean ε, and the sunlight is AM1.5G. The sphere is far smaller than the wavelength, and a value for a range is a mean over photon energy. The dip is the lowest clear local minimum from 390 to 750 nm, and its place is only rough.", "r²SCAN puts the filled d bands of Cu too high, so any transitions from them begin too low, in a true metal by some tenths of an eV.", "The lowest plasmon is taken as the first energy at which ε₁ rises through zero with an ε₂ under 2, or under 5 if that zero is sharp."], "values": {"unscreened_plasma_energy_of_free_electrons_eV": 4.35, "least_unscreened_plasma_energy_over_polarisations_eV": 3.68, "polarisation_of_plasmon_and_onset": "across c", "lowest_plasmon_eV": null, "interband_onset_eV": null, "reflectance_percent": {"450 nm": 50, "550 nm": 51, "633 nm": 56, "650 nm": 57}, "permittivity_at_633_nm": {"ε1": -1.7, "ε2": 21}, "dip_in_reflectance": {"wavelength_nm": 410, "reflectance_percent": 48}, "interband_ε2": {"0.5 eV": 47, "0.75 eV": 46, "1 eV": 25, "1.25 eV": 17, "1.5 eV": 18, "2 eV": 19, "3 eV": 14, "5 eV": 6.6}, "plasmonic_quality_−ε1/ε2_at_633_nm": 0.08, "colour_CIELAB": {"L*": 77, "a*": 3, "b*": 2, "C*": 4}, "sunlight_absorbed_by_an_opaque_piece_percent": 43, "daylight_through_a_10_nm_film_percent": 25, "width_of_hyperbolic_range_eV": 0.0, "absorption_of_a_small_sphere_in_water_um2_per_um3": {"400 to 700 nm": 15, "700 to 1350 nm": 5.9}, "mean_interband_ε2_from_800_to_2500_nm": 30}, "structure": {"cell": {"a": 3.766, "c": 12.132}, "sites": [["Y", "2a", 0, 0, 0], ["Pt", "4e", 0, 0, 0.3909], ["Cu", "4d", 0, 0.5, 0.25]], "relaxed_in": "r²SCAN", "starting_structure": "a calculated one from the Alexandria database"}, "ground_state": {"method": "r²SCAN", "program": "dft", "energy_above_hull_meV_per_atom": 93, "magnetic_order": "none"}, "notes_on_the_results": {"notes": ["The free electrons' plasma energy is 4.35 eV (4.6 across c and 3.7 along c). The plasmon is given for light polarised across c, where the crystal conducts best. That polarisation's ε₁ first rises through zero at 1.23 eV, but with an ε₂ of 12 that is too damped to count as a plasmon. That polarisation has no plasmon up to 24 eV.", "Up to 8 eV, the mean ε₂ of the transitions between bands has local peaks of 53 at 0.6 eV and 27 at 1.7 eV. For light polarised across c, the ε₂ of the transitions between bands is already over 1 at 0.3 eV, the lowest energy that is looked at, so no onset is given.", "Between 0.5 and 5 eV, a small sphere of it in water absorbs with its most prominent peak at 1.23 eV, where its cross-section for each volume is 8.0 μm² per μm³ and ε is −0.15 + 12i for the polarisation that absorbs most. By 5 eV that cross-section has risen further, to 86. The sphere's plasmon needs ε₁ near −3.5 and a small ε₂.", "From 2.42 eV to 3.68 eV, ε₁ is negative for one polarisation and positive for another, and that is the widest of several such stretches. But to count as hyperbolic it has to be larger in size than ε₂ in both, and no such range is 0.05 eV wide. Within that stretch it comes nearest at 3.38 eV, where ε is −2.1 + 13i across c and 2.8 + 16i along c."]}, "run_times": {"this_property": ["r²SCAN single point with independent-particle optics (5 atoms, 800 k-points, 400-point k-mesh for the optics, 86 bands, k·p interpolation between the k-points): 75 s on 4 vCPUs (Intel Xeon)."]}}